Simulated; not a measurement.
{"formula": "ZnWO4", "space_group": "P2/c", "property": "the elastic constants, and the bulk, shear and Young's moduli", "method": {"name": "small strains, starting from the crystal as relaxed in AM05", "program": "VASP 6.6.1", "run_in": "AM05", "as_run": ["VASP strained the relaxed crystal, in AM05."], "by_quantity": ["bulk modulus: AM05, Hill's mean"], "in_general": "The cell is strained slightly along each independent direction, its atoms are relaxed, and the elastic constants are read from the stresses, in the ground state's own method and magnetic order. The moduli are Hill's means for a dense polycrystal at 0 K. They say how a perfect crystal gives at first, and nothing of when it yields or breaks. Our DFT code, VASP or ABINIT gives the forces and stresses, and our own scripts fit the constants to them. Outside our DFT code they also relax the atoms, and they correct VASP's stress for its cutoff."}, "notes": ["VASP strained the relaxed crystal, in AM05."], "values": {"bulk_modulus_in_GPa": 146, "shear_modulus_in_GPa": 50, "Young's_modulus_in_GPa": 134}, "structure": {"cell": {"a": 4.679, "b": 5.738, "c": 4.911, "beta": 90.81}, "sites": [["Zn", "2e", 0, 0.1788, 0.25], ["W", "2f", 0.5, 0.6804, 0.25], ["O", "4g", 0.2427, 0.1258, 0.5967], ["O", "4g", 0.2842, 0.3941, 0.0647]], "relaxed_in": "AM05", "starting_structure": "a measured one from the Crystallography Open Database"}, "notes_on_the_results": {"notes": ["Elastic constants in GPa (atoms relaxed under strains of about 1%, x along a and y in the plane of a and b): C₁₁ = 224, C₁₂ = 99.4, C₁₃ = 116, C₂₂ = 192, C₂₃ = 114, C₃₃ = 283, C₄₄ = 62.9, C₅₅ = 66.4, C₆₆ = 21.4, C₁₅ = 16.7, C₂₅ = 18.5, C₃₅ = 9.5, C₄₆ = 0.1.", "A polycrystal, by Hill's mean: bulk modulus 146 GPa, shear modulus 49.6 GPa, Young's modulus 134 GPa, Poisson's ratio 0.35."]}, "run_times": {"this_calculation": ["The learned potential PET-OMat, finite-difference Hessian to precondition DFT's relaxation, 9 runs (12 atoms): 11 to 19 s each on 4 vCPUs (AMD EPYC), summing to 1.9 min.", "VASP, AM05 relaxation in a fixed cell for the elastic constants, 9 runs (12 atoms, 150 k-points): from 2.1 min (3 steps) to 8.9 min (5 steps) on 16 vCPUs, summing to 48 min.", "Together these used 13 vCPU-hours."]}}